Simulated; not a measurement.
{"formula": "SrEuBr4", "space_group": "P2/m", "property": "magnetic ordering temperature, exchange couplings and magnons", "method": {"name": "r²SCAN+U (U = 5.4 eV on Eu) linear response, with a classical Monte Carlo", "program": "The DFT code and UppASD 6.0.2", "known_error": "It gave 0.5 to 2.9 times the measured one, and came within a quarter for none."}, "notes": ["These values belong to the calculated collinear order, which may well not be the real one, and another order would have others.", "The spins are turned slightly, with all the electrons free to relax, and the energy is mapped on E = −Σ J e·e over pairs of unit vectors, so a positive J favours parallel spins.", "The model leaves out anisotropy, which can hold a collinear order against a small gain.", "The Curie–Weiss temperature is much rougher than an ordering temperature, and can have the wrong sign where couplings compete.", "A coupling's neighbours are the number of such pairs that an atom of its first site has, on average.", "With the same couplings, quantum spins S would have mean-field and Curie–Weiss temperatures (S + 1)/S times as large as these classical ones.", "The model leaves out the spins' dipolar energy, which matters where they order at a few kelvin.", "With a U the couplings and magnons may still be too strong. Classical spins order too low, which can hide that in the temperature.", "The remaining notes are on the crystal's structure and ground state.", "r²SCAN can make the volume of a compound of divalent Eu 5% too small.", "r²SCAN puts europium's filled 4f states too high, so the real gap may be much wider than r²SCAN's.", "r²SCAN+rVV10 can choose the wrong magnetic order, or give one to a crystal that really has none."], "caution": "Some of these results are doubtful; see the notes after them.", "structure": {"cell": {"a": 6.329, "b": 4.603, "c": 7.979, "beta": 114.86}, "sites": [["Sr", "1a", 0, 0, 0], ["Eu", "1f", 0, 0.5, 0.5], ["Br", "2m", 0.2597, 0, 0.751], ["Br", "2n", 0.2592, 0.5, 0.2554]], "relaxed_in": "r²SCAN+rVV10", "starting_structure": "a calculated one from the Alexandria database"}, "values": {"curie_temperature_K": null, "mean_field_temperature_K": null, "curie_weiss_temperature_K": 0.45, "model_keeps_the_order": false, "magnon_bandwidth_meV": null, "mean_spins_with_what_they_induce_μB": {"Eu": 7.0}, "chief_couplings": [{"pair": "Eu–Eu", "distance_Å": 4.6, "neighbours": 2, "J_meV": 0.04}, {"pair": "Eu–Eu", "distance_Å": 6.33, "neighbours": 2, "J_meV": 0.03}]}, "ground_state": {"method": "r²SCAN+rVV10", "program": "dft", "energy_above_hull_meV_per_atom": 57, "magnetic_order": "ferromagnetic", "kind_of_order_is_decided_in_this_method": false}, "notes_on_the_results": {"notes": ["Europium's couplings are weak, so they can be sensitive to the PAW data, to the U, and to the orbitals on which that acts, which here are orthogonalised pseudo-atomic ones.", "In this calculation it is an insulator.", "All of one atom's couplings add up to: Eu +0.12 meV. The model fades them out between 7 and 14 Å, and each sum is of the faded ones, though the chief couplings are given whole.", "Cooled in UppASD, the model ends in another collinear order, under 0.01 meV per spin below this order. That gain is 7.7% of the cooled state's energy. In that state the Eu–Eu pairs at 7.83 Å that are parallel in this order have a mean cosine of +0.33, and the Eu–Eu pairs at 7.98 Å that are parallel in this order have a mean cosine of −1.00.", "In a classical Monte Carlo (UppASD) the cooled state orders at 0.27 K, against 0.48 K in mean field. Since that state isn't the collinear order that was calculated, neither of its temperatures is given as a value.", "The response is on a k-mesh of 96 points, with a smearing of 0.05 eV.", "The remaining notes are on the crystal's structure and ground state.", "The magnetic order is undecided, since the lowest states are too close to rank with confidence.", "The gap depends on the order: in r²SCAN+rVV10 and on the same k-points, another state, with opposed spins and no net moment, has a gap that is 0.11 eV wider."]}, "run_times": {"this_property": ["r²SCAN+U single point (6 atoms, 72 k-points, spin-polarised, light settings): 14 s on 4 vCPUs (Intel Xeon).", "r²SCAN+U single point with exchange couplings (6 atoms, 96 k-points, spin-polarised): 7.2 min on 4 vCPUs (Intel Xeon).", "UppASD, classical Heisenberg Monte Carlo temperature scan with the model's ground state (1 spin and 27 couplings per cell, supercells of some thousands of spins): 2.8 min on 2 vCPUs (AMD EPYC).", "Together these used 35 vCPU-minutes."]}}